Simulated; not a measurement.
{"formula": "LiI", "space_group": "Fm-3m", "property": "relaxed structure and ground state", "method": {"name": "r²SCAN+rVV10", "program": "dft", "spin_orbit_shift_from": {"band gap": "r²SCAN+rVV10+SOC", "formation energy": "r²SCAN+rVV10+SOC"}, "in_general": "The crystal is relaxed with density functional theory in a plane-wave PAW code, using r²SCAN+rVV10, with spin. That is r²SCAN, a meta-GGA functional, with the nonlocal rVV10 term for dispersion forces. DFT starts from a learned potential's guess (PET-MAD or PET-OMat) where that lies near the starting structure, and from the starting structure too where the guess goes far. A few collinear magnetic orders are tried wherever a moment survives, and the relaxation keeps the starting symmetry unless such an order lowers it. All this is at 0 K, for perfectly ordered crystals, without zero-point energy, spin–orbit coupling or a Hubbard U."}, "structure": {"cell": {"a": 5.964}, "sites": [["Li", "4a", 0, 0, 0], ["I", "4b", 0.5, 0.5, 0.5]], "relaxed_in": "r²SCAN+rVV10", "starting_structure": "a measured one from the Crystallography Open Database", "before_relaxation": {"space_group": "Fm-3m", "cell": {"a": 6}, "sites": [["Li", "4a", 0, 0, 0], ["I", "4b", 0.5, 0.5, 0.5]]}}, "values": {"volume_Å3_per_atom": 26.52, "density_g_per_cm3": 4.19, "formation_energy_eV_per_atom": -1.365, "cohesive_energy_eV_per_atom": 2.9, "band_gap_eV": 4.96, "least_direct_gap_eV": 5.19, "formation_energy_with_spin_orbit_eV_per_atom": -1.35, "band_gap_with_spin_orbit_eV": 4.61, "magnetic_order": "none"}, "measured": ["Measured at an unlisted temperature: a = 6.000 Å (Wyckoff, Crystal Structures, volume 1, 1963; COD 9008669). The relaxed volume is 1.8% smaller."], "notes_on_the_results": {"notes": ["Relaxed LiI: space group Fm-3m, 2 atoms in the primitive cell, 26.52 Å³ per atom, 4.19 g/cm³", "Neighbours: Li has 6 I at 2.98 Å [LiI₆ octahedron]. I has 6 Li at 2.98 Å.", "Formation energy: −1.365 eV per atom, from bcc Li (space group Im-3m) and solid I₂ (space group Cmce).", "Magnetism: no moments survive from a start with parallel spins.", "Band gap (r²SCAN+rVV10): 4.96 eV, indirect, from a point near k = (0.17, 0.17, 0) to X. The least direct gap is 5.19 eV, at Γ. Here k is in the reciprocal axes of the conventional cell.", "Band gap in r²SCAN+rVV10, with spin–orbit coupling: 4.61 eV, against 4.96 eV without it. With it the least direct gap is 4.85 eV.", "In r²SCAN+rVV10 the coupling raises the formation energy by 0.015 eV per atom, to −1.350."]}, "run_times": {"this_calculation": ["r²SCAN+rVV10 single point, 3 runs (2 atoms): from 1 s (5×5×5 k-mesh) to 5 s (6×6×6 k-mesh, spin-polarised) on 4 vCPUs (Intel Xeon), summing to 9 s.", "r²SCAN+rVV10 relaxation (2 atoms, 6×6×6 k-mesh, 3 steps): 3 s on 4 vCPUs (Intel Xeon).", "r²SCAN+rVV10 single point with band energies, 2 runs (2 atoms, 6×6×6 k-mesh): 3 s (bands at 15 k-points) and 6 s (bands at 47 k-points) on 4 vCPUs (Intel Xeon).", "r²SCAN+rVV10+SOC single point with band energies, 2 runs (2 atoms, 5×5×5 k-mesh): 4 s (bands at 7 k-points) and 9 s (with a search for the band edges over many further k-points) on 4 vCPUs (Intel Xeon).", "Together these used 2.3 vCPU-minutes."]}}